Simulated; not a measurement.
{"formula": "Ca3PdSn3Ge2", "space_group": "P-62m", "property": "electric field gradients and quadrupole couplings", "method": {"name": "r²SCAN", "program": "dft", "known_error": "In our tests on 74 crystals, 83 quadrupole couplings of various elements lay typically 10% from the measured ones, and within 25% four times in five, though small ones can be far off."}, "notes": ["The gradients are for atoms at rest. Vzz is the tensor's principal value of largest size. A coupling is the size of eQVzz/h, for the isotope's tabulated quadrupole moment Q (Stone, IAEA, INDC(NDS)-0833, 2021).", "Spin–orbit coupling is left out, which can move the gradients at and beside Sn. In our tests it moved some heavy elements' by next to nothing, and Bi's in Bi₂Se₃ by over half."], "caution": "Some of these results are doubtful; see the notes after them.", "values": {"sites": {"Ca": {"Vzz_1e21_V_per_m2": -0.41, "asymmetry": 0.16, "Vzz_axis": "at right angles to c", "isotope": "43Ca", "quadrupole_coupling_size_MHz": 0.408, "highest_NQR_line_MHz": 0.087}, "Pd": {"Vzz_1e21_V_per_m2": null}, "Sn": {"Vzz_1e21_V_per_m2": -13.9, "asymmetry": 0.11}, "Ge": {"Vzz_1e21_V_per_m2": -16.0, "asymmetry": 0.0, "isotope": "73Ge", "quadrupole_coupling_size_MHz": 75.8, "highest_NQR_line_MHz": 12.6}}}, "structure": {"cell": {"a": 7.47, "c": 4.414}, "sites": [["Ca", "3f", 0.4097, 0, 0], ["Pd", "1a", 0, 0, 0], ["Sn", "3g", 0.7559, 0, 0.5], ["Ge", "2d", "1/3", "2/3", 0.5]], "relaxed_in": "r²SCAN", "starting_structure": "a calculated one from the Alexandria database"}, "ground_state": {"method": "r²SCAN", "program": "dft", "energy_above_hull_meV_per_atom": 24, "magnetic_order": "none"}, "notes_on_the_results": {"notes": ["In 10²¹ V/m², Vzz comes out as +0.04 (asymmetry 0.00) at Pd. That isn't given as a value, since it changes much with the k-points.", "At Sn and Ge, a coarser mesh of k-points may change the gradient by up to a quarter, or by 0.04 × 10²¹ V/m² where it is small."]}, "run_times": {"this_property": ["r²SCAN single point with electric field gradients (9 atoms, 2,299 k-points): 22 s on 16 vCPUs (AMD EPYC).", "r²SCAN single point with electric field gradients (9 atoms, 1,215 k-points): 53 s on 4 vCPUs (AMD EPYC).", "Together these used 9.4 vCPU-minutes."]}}